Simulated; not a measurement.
{"formula": "LaPt2In7", "space_group": "I4/mmm", "property": "surface energy and work function", "of": {"face": "(1 0 1)", "termination": "half a plane of In, with In at 0.50 Å and In at 1.14 Å beneath it as cut"}, "method": {"name": "r²SCAN on a slab", "program": "dft", "known_error": "In our r²SCAN tests, work functions were 0.2 eV too low on average and up to 0.7 (37 faces of 16 crystals), and five elements' mean surface energies within 21% of measurement; compounds' are untested."}, "notes": ["The surface stress is rough: in our test on one face of a metal, it went from 0.8 to 1.9 N/m with the mesh and the thickness.", "The cut leaves half of one plane on each side, and a face that ends in a whole plane can have very different values.", "The slab is bare and stoichiometric. A learned potential (PET-OMat) chose its cut and starting positions, from which r²SCAN relaxed it. A reconstruction may have been missed, and no other thickness was tried.", "The values leave out spin–orbit coupling."], "structure": {"cell": {"a": 4.661, "c": 21.851}, "sites": [["La", "2a", 0, 0, 0], ["Pt", "4e", 0, 0, 0.175], ["In", "2b", 0, 0, 0.5], ["In", "4d", 0, 0.5, 0.25], ["In", "8g", 0, 0.5, 0.1089]], "relaxed_in": "r²SCAN", "starting_structure": "a guess, made by putting other elements into another crystal's structure, and relaxing or resizing it with learned potentials", "slab": {"atoms": 60, "thickness_A": 13.7, "surface_cell": {"a": 9.32, "b": 11.41, "gamma": 101.8}}}, "values": {"surface_energy_J_per_m2": 0.9, "work_function_eV": 4.22, "tensile_surface_stress_averaged_over_directions_N_per_m": 0.8, "outer_atoms_move_out_from_slab_middle_A": {"In": 0.08}}, "ground_state": {"method": "r²SCAN", "program": "dft", "energy_above_hull_meV_per_atom": 0, "magnetic_order": "none"}, "notes_on_the_results": {"notes": ["The cut breaks 19.2 In–In (3.30 to 3.33 Å), 7.7 La–In (3.30 to 3.33 Å) and 7.7 Pt–In (2.74 to 2.85 Å) bonds per nm², for the two new faces together.", "Another cut of this face gives 0.86 J/m², as the mean of its two sides."]}, "run_times": {"this_property": ["The learned potential PET-OMat, first guess at the structure, which DFT may not use (10 atoms): 8 s on 4 vCPUs (AMD EPYC).", "The learned potential PET-OMat, screening and relaxations of candidate slabs, 3 runs (at most 112 atoms): from 75 s (1 face) to 4.8 min (14 faces) on 16 vCPUs (AMD EPYC), summing to 7.3 min.", "r²SCAN relaxation in a fixed cell, 5 runs (cell with vacuum): from 38 s (20 atoms, 36 k-points, 4 steps) to 12 min (30 atoms, 32 k-points, 14 steps) on 16 vCPUs (Intel Xeon), summing to 30 min.", "r²SCAN single point, 10 runs: from 35 s (20 atoms, 81 k-points, cell with vacuum) to 4.1 min (60 atoms, 30 k-points, cell with vacuum) on 16 vCPUs (Intel Xeon), summing to 21 min.", "Together these used 16 vCPU-hours.", "These runs were for 5 cuts of its faces together."]}}